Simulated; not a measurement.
{"formula": "YHfRh", "space_group": "Imma", "property": "plasma frequency and Fermi velocity", "method": {"name": "r²SCAN", "program": "The DFT code and BoltzTraP2 26.3.1", "known_error": "In our tests on 28 metals, its plasma frequencies missed the measured ones by 13% in the median and were mostly too high, most of all in the magnets Fe and FeSn, at 1.7 and 2.6 times the measured."}, "notes": ["BoltzTraP2 interpolated the bands from 729 irreducible k-points. The sums over the Fermi surface are at 300 K, without spin–orbit coupling. The plasma frequency is Drude's, unscreened. All electrons are taken to have one mean free path λ, which isn't calculated. Correlations that make electrons heavier are left out."], "caution": "The crystal's structure or ground state is in some doubt; see the notes after the results.", "values": {"plasma_frequency_eV": 3.45, "rms_fermi_velocity_1e5_m_per_s": 3.5, "resistivity_times_mean_free_path_1e-16_ohm_m2": 15.3, "lowest_plasma_frequency_eV": 3.19, "highest_plasma_frequency_eV": 3.59, "resistivity_times_mean_free_path_along_best_axis_1e-16_ohm_m2": 14.4, "resistivity_times_mean_free_path_along_worst_axis_1e-16_ohm_m2": 17.2}, "structure": {"cell": {"a": 5.903, "b": 6.003, "c": 7.179}, "sites": [["Y", "4e", 0, 0.25, 0.6028], ["Hf", "4a", 0, 0, 0], ["Rh", "4c", 0.25, 0.25, 0.25]], "relaxed_in": "r²SCAN", "starting_structure": "a calculated one from the Alexandria database"}, "ground_state": {"method": "r²SCAN", "program": "dft", "energy_above_hull_meV_per_atom": 84, "magnetic_order": "none"}, "notes_on_the_results": {"notes": ["The plasma frequency is 3.59 eV along a, 3.58 along c and 3.19 along b, with a root mean square of 3.45. On their own k-mesh, these sums have 0.79 states per eV and atom at the Fermi level.", "The resistivity times λ is 14.4 × 10⁻¹⁶ Ω m² along c, 14.6 along a and 17.2 along b, with a harmonic mean of 15.3.", "The remaining notes are on the crystal's structure and ground state.", "The crystal lies 84 meV per atom above another structure of this formula, one built by analogy with a form of TbRhSb, in space group Pnma."]}, "run_times": {"this_property": ["r²SCAN single point with band energies (6 atoms, 7×7×7 k-mesh, bands at 102 k-points): 18 s on 4 vCPUs (Intel Xeon).", "r²SCAN single point with band energies, 4 runs (6 atoms, 7×7×7 k-mesh): from 6 s to 26 s (both of those: bands at 320 k-points) on 16 vCPUs, summing to 59 s.", "BoltzTraP2, band interpolation and Boltzmann transport, 3 runs (6 atoms, 7 bands): from 5 s (102 irreducible k-points) to 5 s (729 irreducible k-points) on 4 vCPUs (AMD EPYC), summing to 15 s.", "Together these used 18 vCPU-minutes."]}}